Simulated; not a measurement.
{"formula": "Zn3Ga3Sn", "space_group": "P6_3/mmc", "property": "relaxed structure and formation energy", "method": {"name": "r²SCAN", "program": "dft", "known_error": "On alloys and other crystals with few anions or none in our tests, it missed measured formation enthalpies by 0.05 eV per atom and volumes by 1.5% on average. Its competing phases and elements may have used any of our builds. Put on one zero, their energies agreed within 0.13 meV per atom in nine of ten, but about one magnetic run in fifty ended in another state."}, "notes": ["A learned potential took the relaxation's first steps, and DFT finished it. No distortion of lower symmetry was looked for, except any that an order of spins or orbitals brings, so the crystal may be unstable against one.", "The values with spin–orbit coupling rest on a further run, with no atom moved. All the others leave it out.", "The hull is built from a list of measured and predicted phases of these elements, in the same method. Most of those were relaxed by a learned potential and then loosely by DFT, which in a few left the potential's cell as it was.", "The states at the Fermi level are averaged over about 0.1 eV.", "The formation energy is relative to hcp Zn, α-Ga and grey Sn.", "Our list of phases has no other structure of this formula, so none was compared.", "r²SCAN puts grey tin, the reference for Sn, about 0.1 eV per atom too far below white tin, the metal (against the real difference in Mehl et al., arXiv:2010.07168). So a metal's formation energy can be about 0.1 eV too high for each Sn atom, as our fit to measured intermetallics also finds, with a wide scatter. That changes its energy above the hull only where elemental Sn is a competing phase."], "structure": {"cell": {"a": 7.844, "c": 4.848}, "sites": [["Zn", "6h", 0.5452, 0.0904, 0.25], ["Ga", "6h", 0.8865, 0.773, 0.25], ["Sn", "2c", "1/3", "2/3", 0.25]], "relaxed_in": "r²SCAN", "before_relaxation": {"source": "a calculated one from the Alexandria database", "space_group": "P6_3/mmc", "cell": {"a": 8.201, "c": 4.67}, "sites": [["Zn", "6h", 0.5433, 0.0866, 0.25], ["Ga", "6h", 0.8835, 0.767, 0.25], ["Sn", "2c", "1/3", "2/3", 0.25]]}}, "values": {"formation_energy_eV_per_atom": 0.129, "energy_above_hull_meV_per_atom": 129, "cohesive_energy_eV_per_atom": 2.18, "band_gap_eV": 0.0, "states_at_fermi_level_per_eV_per_atom": 0.33, "unenhanced_sommerfeld_coefficient_mJ_per_K2_per_mol_of_atoms": 0.78, "density_g_per_cm3": 6.74, "volume_Å3_per_atom": 18.45, "magnetic_order": "none", "formation_energy_with_spin_orbit_eV_per_atom": 0.13, "band_gap_with_spin_orbit_eV": 0.0, "states_at_fermi_level_with_spin_orbit_per_eV_per_atom": 0.33, "dimensions_of_bonding": 3, "is_polar": false, "nearest_neighbours_Å": {"Zn–Ga": 2.59, "Zn–Sn": 2.88}, "neighbours": {"Zn": "2 Ga at 2.59 Å, 4 Zn (2 at 2.72 and 2 at 2.86 Å) and 3 Sn (1 at 2.88 and 2 at 2.93 Å)", "Ga": "2 Zn at 2.59 Å and 6 Ga (2 at 2.67 and 4 at 2.87 Å)", "Sn": "9 Zn (3 at 2.88 and 6 at 2.93 Å)"}, "shortest_distances_of_other_pairs_Å": {"Ga–Sn": 3.85}, "lowest_mixture_of_other_formulas": [{"formula": "Ga", "share_of_atoms": 0.429}, {"formula": "Zn", "share_of_atoms": 0.429}, {"formula": "Sn", "share_of_atoms": 0.143}], "energy_above_that_mixture_meV_per_atom": 129}, "notes_on_the_results": {"notes": ["No lower state came from starting with parallel spins."]}, "run_times": {"relaxation_and_ground_state": ["The learned potential PET-MAD, first guess at the structure, which DFT may not use (14 atoms): 13 s on 4 vCPUs (AMD EPYC).", "r²SCAN single point, 5 runs (14 atoms): from 6 s (175 k-points, light settings) to 16 s (175 k-points, spin-polarised, light settings) on 4 vCPUs (AMD EPYC), summing to 57 s.", "r²SCAN relaxation, 2 runs (14 atoms): 10 s (200 k-points, 8 steps) and 30 s (490 k-points, 10 steps) on 16 vCPUs.", "r²SCAN single point with band energies (14 atoms, 200 k-points, bands at 108 k-points): 18 s on 16 vCPUs (AMD EPYC).", "r²SCAN single point with density of states (14 atoms, 96 k-points, 768-point k-mesh for the density of states): 8 s on 16 vCPUs (AMD EPYC).", "r²SCAN+SOC single point with density of states (14 atoms, 96 k-points, 768-point k-mesh for the density of states): 22 s on 16 vCPUs (AMD EPYC).", "Together these used 28 vCPU-minutes."]}}